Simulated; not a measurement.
{"formula": "Rb3Ac3ZrO8", "space_group": "R-3m", "property": "effective masses", "method": {"name": "r²SCAN without spin–orbit coupling or phonons, as the bare bands' conductivity masses, averaged over each edge's carriers at 300 K", "program": "The DFT code and BoltzTraP2 26.3.1", "known_error": "In our tests against HSE06 with spin–orbit coupling, r²SCAN's mean masses were 8% off for the electrons of 12 semiconductors and 13% off for the holes of nine, which were mostly too light."}, "notes": ["A carrier's mass is the harmonic mean over directions.", "The distance to the next band is the least at one k-point, among the states within 0.1 eV of the edge.", "Spin–orbit coupling on its heavy atoms can change the masses markedly.", "The remaining notes are on the crystal's structure and ground state.", "The gap in r²SCAN is typically 20 to 30% too narrow, by our tests.", "With spin–orbit coupling a gap in r²SCAN is usually too narrow, so it needn't be nearer the real one than the gap without."], "values": {"electron_mass_mₑ": 0.58, "electron_masses_by_direction_mₑ": {"in the ab plane": 0.57, "along c": 0.61}, "electron_density_of_states_mass_mₑ": 0.57, "effective_density_of_conduction_states_at_300_K_per_cm3": 1.1e+19, "conduction_bottom_at": "Γ", "distance_to_the_next_conduction_band_eV": 0.72, "hole_mass_mₑ": 1.3, "hole_masses_by_direction_mₑ": {"in the ab plane": 0.99, "along c": 4.2}, "hole_density_of_states_mass_mₑ": 2.4, "effective_density_of_valence_states_at_300_K_per_cm3": 9.5e+19, "valence_top_at": "Γ", "distance_to_the_next_valence_band_eV": 0.0}, "structure": {"cell": {"a": 7.437, "c": 19.804}, "sites": [["Rb", "9d", 0.5, 0, 0.5], ["Ac", "9e", 0.5, 0, 0], ["Zr", "3a", 0, 0, 0], ["O", "6c", 0, 0, 0.2707], ["O", "18h", 0.1444, 0.8556, 0.0558]], "relaxed_in": "r²SCAN", "starting_structure": "a calculated one from the Alexandria database"}, "ground_state": {"method": "r²SCAN", "program": "dft", "energy_above_hull_meV_per_atom": 64, "magnetic_order": "none"}, "notes_on_the_results": {"notes": ["Two bands meet at the valence top, to within 5 meV."]}, "run_times": {"this_property": ["r²SCAN single point with band energies (15 atoms, 3×3×3 k-mesh, bands at 28 k-points): 27 s on 4 vCPUs (Intel Xeon).", "r²SCAN single point with band energies, 4 runs (15 atoms, 3×3×3 k-mesh): from 24 s (bands at 136 k-points) to 47 s (bands at 320 k-points) on 16 vCPUs (Intel Xeon), summing to 2.4 min.", "BoltzTraP2, band interpolation and Boltzmann transport (15 atoms, 8 bands, 259 irreducible k-points): 5 s on 4 vCPUs (Intel Xeon).", "Together these used 40 vCPU-minutes."]}}